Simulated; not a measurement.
{"formula": "BiGaO3", "space_group": "Pcca", "property": "surface energy and band edges", "of": {"face": "(1 0 0)", "termination": "half a plane of O, with O at 0.53 Å and BiGa at 1.36 Å beneath it as cut"}, "method": {"name": "r²SCAN on a slab, with HSE06 for the band edges that are marked so", "program": "dft", "known_error": "In our tests on ten faces, ionisation energies were on average 0.4 eV off in HSE06 and 0.8 in r²SCAN, and up to 1.1 and 1.7 too low (MgO), and seven faces' affinities 0.3 and 0.4 eV off on average, and up to 0.9 and 1.2; the surface energy is untested."}, "notes": ["The cut leaves half of one plane on each side, and a face that ends in a whole plane can have very different values.", "The slab is bare and stoichiometric. A learned potential (PET-OMat) chose its cut and starting positions, from which r²SCAN relaxed it, with its middle held. A reconstruction may have been missed.", "The remaining notes are on the crystal's structure and ground state.", "The measured crystal that matches it was made under high pressure, and may be only metastable at normal pressure.", "With spin–orbit coupling a gap in r²SCAN is usually too narrow, so it needn't be nearer the real one than the gap without."], "caution": "Some of these results are doubtful; see the notes after them.", "structure": {"cell": {"a": 5.432, "b": 5.141, "c": 9.967}, "sites": [["Bi", "4d", 0.25, 0, 0.1106], ["Ga", "4e", 0.25, 0.5, 0.3574], ["O", "4c", 0, 0.3625, 0.25], ["O", "8f", 0.0972, 0.2311, 0.9479]], "relaxed_in": "r²SCAN", "starting_structure": "a measured one from the Crystallography Open Database", "slab": {"atoms": 120, "thickness_A": 16.3, "surface_cell": {"a": 9.97, "b": 10.28, "gamma": 90.0}}}, "values": {"surface_energy_J_per_m2": 0.71, "ionisation_energy_eV": 5.86, "electron_affinity_eV": 3.45, "ionisation_energy_hse06_eV": 6.35, "electron_affinity_hse06_eV": 3.25, "gap_at_face_eV": 2.4, "tensile_surface_stress_averaged_over_directions_N_per_m": 0.2, "outer_atoms_move_out_from_slab_middle_A": {"O": -0.66}}, "ground_state": {"method": "r²SCAN", "program": "dft", "energy_above_hull_meV_per_atom": 16, "magnetic_order": "none"}, "notes_on_the_results": {"notes": ["Relaxing forms new Ga–O bonds of 1.92 Å in place of severed ones.", "It moves Bi atoms by up to 1.1 Å, so the values are of a face that has rearranged, and may no longer end as it was cut.", "The cut breaks 7.8 Bi–O (2.30 Å) and 3.9 Ga–O (1.87 Å) bonds per nm², besides 3.9 Bi–O (2.69 Å) contacts, for the two new faces together.", "The values leave out spin–orbit coupling, which takes the crystal's gap from 2.40 to 2.21 eV, and can move both band edges.", "The remaining notes are on the crystal's structure and ground state.", "Only estimates put some other structures of this formula higher, so one may still be lower. They rest partly on a stored DFT result in the DFT code's r²SCAN+rVV10, shifted by a fit to the scale of the DFT code's r²SCAN, and partly on a structure that a learned potential relaxed, and DFT didn't.", "Without spin–orbit coupling, a wide gap in r²SCAN of an oxide of Bi is typically within about 10% of the measured edge of absorption."]}, "run_times": {"this_property": ["The learned potential PET-OMat, first guess at the structure, which DFT may not use (20 atoms): 13 s on 4 vCPUs (AMD EPYC).", "The learned potential PET-OMat, screening and relaxations of candidate slabs, 3 runs (at most 128 atoms): from 84 s (1 face) to 5.5 min (12 faces) on 16 vCPUs, summing to 8.4 min.", "r²SCAN relaxation in a fixed cell, 6 runs (cell with vacuum): from 2.4 min (60 atoms, 6 k-points, 7 steps) to 13 min (120 atoms, 4 k-points, 9 steps) on 16 vCPUs, summing to 50 min.", "r²SCAN single point, 7 runs (cell with vacuum): from 34 s (40 atoms, 16 k-points) to 3.9 min (120 atoms, 6 k-points) on 16 vCPUs, summing to 11 min.", "r²SCAN single point, 5 runs: from 12 s (20 atoms, 48 k-points) to 65 s (60 atoms, 3 k-points, cell with vacuum) on 4 vCPUs (Intel Xeon), summing to 3.1 min.", "r²SCAN single point with band energies, 3 runs (cell with vacuum): from 3.4 min (100 atoms, 8 k-points, bands at 18 k-points) to 5.8 min (120 atoms, 6 k-points, bands at 12 k-points) on 16 vCPUs (AMD EPYC), summing to 14 min.", "r²SCAN single point with band energies, 2 runs (20 atoms, bands at 1 k-point): 16 s (32 k-points) and 23 s (54 k-points) on 4 vCPUs.", "HSE06 single point with band energies (20 atoms, 54 k-points, bands at 2 k-points): 2.1 min on 16 vCPUs (Intel Xeon).", "HSE06 single point, 2 runs (cell with vacuum): 2.8 min (40 atoms, 9 k-points) and 20 min (60 atoms, 3 k-points) on 16 vCPUs (AMD EPYC).", "HSE06 single point (80 atoms, 4 k-points, cell with vacuum): 37 min on 32 vCPUs (Intel Xeon).", "Together these used 49 vCPU-hours.", "These runs were for 3 cuts of its faces together."]}}